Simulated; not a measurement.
{"material": "amorphous Sc₀.₈Si₀.₂O₁.₆ on Ge", "family": "amorphous insulators on silicon, germanium and other cubic channels", "design": {"channel": "Ge", "host": "Sc", "guest": "Si", "share": 0.2, "nitrogen": 0}, "what": "one cell of amorphous Sc₀.₈Si₀.₂O₁.₆", "formula": "Sc32O64Si8", "method": "Quenched from the melt with the learned potential PET-MAD, which also gave the vibrations, and relaxed with its cell in r²SCAN (our DFT code). The gap with vibrations is from one snapshot, so its difference from the gap at rest is noisy. A gap is at Γ. It passes over one filled level for every 20 anions, and up to as many empty ones that are spread over fewer than ten atoms. Our DFT code is version 0.2.0, and VASP is version 6.6.1, in our patched build r10. PET-MAD gives forces in two ways, as the gradient of its energy and by a quicker direct prediction, which needn't agree with it. This cell was quenched with the gradient, and the glasses in the method's own check against measurements with the direct forces. The optical permittivity is from r²SCAN in VASP.", "check_against_measurements": {"summary": "This method failed its check, against internal photoemission from one group on 12 channels and photoemission from seven groups on silicon. Between channels, a change in the insulator's conduction edge over the channel's valence edge was 0.68 eV off (root mean square), where 0.5 was allowed and predicting no change gives 0.70. A change of insulator was 0.69 eV off for electrons, against 0.64, and 0.87 for holes, against 0.92. Without silica, both were about twice as far off as predicting no change. Against internal photoemission, the conduction edges of insulators other than silica lay 0.5 eV too low on silicon, on average, and 0.5 eV too high on germanium. Barriers for holes were 0.7 eV too high on average, and Al₂O₃'s and HfO₂'s on silicon 0.9 to 2.3 eV too high. Nine of the alloy channels weren't compared, SiGe among them. The channel's gap, which the barrier for electrons subtracts, is unchecked, as are the density, the permittivity and the bonds.", "properties": {}}, "caveats": ["By our own rule, a cell is partly crystallised if its cations' strongest Bragg peak is over half a perfect crystal's. Glassy ones have 0.15 to 0.4 of it, and some lie between.", "The hybrid's gaps of these glasses can miss those of real films by about 2 eV either way. Silica's is 9.9 eV against a measured 8.9 (Afanas'ev and Stesmans, 2000)."], "quench_ps": 13.8, "partly_crystallised": false, "density_g_cm3": 3.521, "optical_permittivity_zz": 3.831, "gap_ev": {"r2scan": 4.475, "hse06": 5.718, "dielectric_dependent_pbe0": 6.6, "dielectric_dependent_pbe0_with_vibrations": 6.291}, "cations": {"Sc": {"anions_around": 6.0, "median_bond_angstrom": 2.121}, "Si": {"anions_around": 4.125, "median_bond_angstrom": 1.634}}, "largest_force_left_ev_angstrom": 0.025, "structure_from_learned_potential": {"lattice_angstrom": [[10.824, 0.0, 0.0], [0.0, 10.824, 0.0], [0.0, 0.0, 10.824]], "sites_fractional": [["O", 0.7463, 0.0794, 0.6235], ["Sc", 0.8735, 0.3632, 0.072], ["Sc", 0.0178, 0.3195, 0.7675], ["Sc", 0.7035, 0.096, 0.8081], ["O", 0.4916, 0.1264, 0.1258], ["O", 0.5621, 0.209, 0.8654], ["O", 0.7605, 0.1262, 0.9873], ["Sc", 0.5593, 0.5165, 0.9195], ["Sc", 0.9883, 0.6092, 0.7537], ["Si", 0.4516, 0.7063, 0.4209], ["O", 0.7404, 0.7344, 0.2379], ["O", 0.7836, 0.3966, 0.4914], ["Sc", 0.6395, 0.8001, 0.9507], ["Sc", 0.3939, 0.2683, 0.8556], ["O", 0.2523, 0.1627, 0.4131], ["O", 0.5563, 0.6426, 0.5122], ["O", 0.0192, 0.1965, 0.6343], ["O", 0.4848, 0.3922, 0.0461], ["Sc", 0.28, 0.556, 0.7669], ["O", 0.9802, 0.4471, 0.3667], ["Sc", 0.3239, 0.9642, 0.418], ["Sc", 0.4311, 0.4637, 0.2128], ["O", 0.2068, 0.4026, 0.4378], ["O", 0.6176, 0.927, 0.8184], ["O", 0.864, 0.6333, 0.4564], ["Si", 0.7769, 0.4038, 0.8225], ["O", 0.6233, 0.513, 0.2701], ["Si", 0.8321, 0.8655, 0.1817], ["O", 0.5434, 0.35, 0.5344], ["Sc", 0.8428, 0.2218, 0.5554], ["O", 0.4968, 0.8736, 0.0418], ["O", 0.092, 0.6059, 0.0728], ["Sc", 0.0911, 0.0792, 0.5092], ["O", 0.0273, 0.9029, 0.5949], ["O", 0.3478, 0.7826, 0.5021], ["O", 0.7196, 0.9642, 0.2354], ["O", 0.1528, 0.4388, 0.8213], ["Sc", 0.1316, 0.9447, 0.1852], ["O", 0.0366, 0.3919, 0.1466], ["O", 0.3492, 0.0704, 0.8351], ["O", 0.1105, 0.7261, 0.8591], ["Si", 0.9017, 0.4903, 0.4871], ["Sc", 0.524, 0.9563, 0.208], ["O", 0.1501, 0.1581, 0.1748], ["Si", 0.1332, 0.1666, 0.0232], ["O", 0.4594, 0.3156, 0.3187], ["Sc", 0.1067, 0.3125, 0.3108], ["O", 0.2929, 0.5946, 0.9631], ["O", 0.9681, 0.1772, 0.3939], ["Sc", 0.6206, 0.0238, 0.4971], ["O", 0.8092, 0.8529, 0.0316], ["O", 0.0032, 0.2214, 0.9634], ["Sc", 0.7122, 0.7471, 0.4335], ["O", 0.2213, 0.8159, 0.0623], ["O", 0.7138, 0.1707, 0.4124], ["O", 0.5292, 0.8074, 0.3426], ["O", 0.8348, 0.5346, 0.1455], ["O", 0.961, 0.7903, 0.229], ["O", 0.1292, 0.9402, 0.3749], ["Sc", 0.2263, 0.5814, 0.4729], ["O", 0.9357, 0.0012, 0.1682], ["O", 0.4816, 0.0548, 0.3718], ["O", 0.132, 0.0206, 0.9876], ["O", 0.68, 0.4908, 0.7557], ["O", 0.1533, 0.6555, 0.6399], ["Sc", 0.6428, 0.3411, 0.3735], ["Sc", 0.5361, 0.4969, 0.6336], ["Sc", 0.3573, 0.3167, 0.4987], ["Sc", 0.615, 0.2363, 0.0443], ["O", 0.3347, 0.8279, 0.7919], ["O", 0.2404, 0.0037, 0.6138], ["Sc", 0.5156, 0.8271, 0.7034], ["Si", 0.7041, 0.5999, 0.1772], ["O", 0.9702, 0.4678, 0.6203], ["Sc", 0.8409, 0.8942, 0.6525], ["O", 0.2673, 0.382, 0.1917], ["Sc", 0.352, 0.175, 0.2376], ["O", 0.3778, 0.6026, 0.3416], ["O", 0.5499, 0.6863, 0.8215], ["O", 0.6246, 0.6312, 0.0547], ["Sc", 0.003, 0.8055, 0.4245], ["Si", 0.3523, 0.0763, 0.6855], ["O", 0.1088, 0.665, 0.3629], ["Sc", 0.3424, 0.9227, 0.9537], ["O", 0.7581, 0.2766, 0.192], ["O", 0.3522, 0.5076, 0.5968], ["O", 0.7151, 0.3878, 0.9597], ["O", 0.3423, 0.2258, 0.6674], ["O", 0.3185, 0.9761, 0.226], ["O", 0.911, 0.4613, 0.8644], ["Sc", 0.1722, 0.8302, 0.6968], ["O", 0.2424, 0.2556, 0.9727], ["O", 0.4727, 0.0143, 0.6211], ["O", 0.8362, 0.886, 0.4438], ["Sc", 0.828, 0.1217, 0.2737], ["Sc", 0.9988, 0.5898, 0.2333], ["Sc", 0.9106, 0.0222, 0.9734], ["O", 0.8721, 0.9936, 0.8055], ["O", 0.4332, 0.4451, 0.8015], ["O", 0.868, 0.7274, 0.7197], ["Si", 0.1793, 0.6939, 0.9899], ["O", 0.8158, 0.2786, 0.7504], ["O", 0.6522, 0.8535, 0.5769], ["Sc", 0.1852, 0.4365, 0.0349]]}, "structure_after_r2scan": {"lattice_angstrom": [[10.867, 0.023, 0.068], [0.023, 10.778, 0.141], [0.068, 0.141, 10.822]], "sites_fractional": [["O", 0.7458, 0.0802, 0.6238], ["Sc", 0.8753, 0.3655, 0.0697], ["Sc", 0.0187, 0.3186, 0.7666], ["Sc", 0.7054, 0.0993, 0.8082], ["O", 0.4928, 0.1285, 0.1276], ["O", 0.5636, 0.211, 0.866], ["O", 0.7618, 0.1264, 0.9851], ["Sc", 0.5616, 0.5187, 0.9182], ["Sc", 0.9901, 0.6086, 0.7531], ["Si", 0.4548, 0.7027, 0.4171], ["O", 0.746, 0.7315, 0.2356], ["O", 0.7821, 0.3975, 0.4933], ["Sc", 0.6414, 0.8025, 0.9514], ["Sc", 0.3953, 0.2667, 0.8544], ["O", 0.2505, 0.1637, 0.4114], ["O", 0.5593, 0.6378, 0.5078], ["O", 0.0196, 0.1987, 0.6331], ["O", 0.4888, 0.3956, 0.0492], ["Sc", 0.2816, 0.5554, 0.7664], ["O", 0.9786, 0.4461, 0.3666], ["Sc", 0.32, 0.9631, 0.4163], ["Sc", 0.4312, 0.464, 0.2128], ["O", 0.2064, 0.4051, 0.4357], ["O", 0.6294, 0.9249, 0.8114], ["O", 0.863, 0.6341, 0.451], ["Si", 0.7771, 0.4049, 0.8198], ["O", 0.623, 0.5115, 0.2679], ["Si", 0.8334, 0.8667, 0.1804], ["O", 0.5416, 0.3433, 0.5344], ["Sc", 0.8444, 0.2219, 0.5542], ["O", 0.4979, 0.8783, 0.0389], ["O", 0.0887, 0.6028, 0.0775], ["Sc", 0.0899, 0.078, 0.5117], ["O", 0.0251, 0.9058, 0.597], ["O", 0.3537, 0.7826, 0.497], ["O", 0.7203, 0.9623, 0.236], ["O", 0.1506, 0.4405, 0.8207], ["Sc", 0.1303, 0.9435, 0.1876], ["O", 0.0372, 0.3829, 0.1455], ["O", 0.3489, 0.0709, 0.8385], ["O", 0.1015, 0.7311, 0.8647], ["Si", 0.9002, 0.491, 0.4865], ["Sc", 0.5241, 0.955, 0.2075], ["O", 0.1479, 0.1539, 0.1748], ["Si", 0.135, 0.1652, 0.0232], ["O", 0.46, 0.3137, 0.3192], ["Sc", 0.1069, 0.3112, 0.312], ["O", 0.2863, 0.5938, 0.9614], ["O", 0.9671, 0.1751, 0.3954], ["Sc", 0.615, 0.0304, 0.5014], ["O", 0.8108, 0.8553, 0.031], ["O", 0.0072, 0.2195, 0.9587], ["Sc", 0.7105, 0.7509, 0.4299], ["O", 0.219, 0.8106, 0.0664], ["O", 0.7136, 0.1713, 0.4121], ["O", 0.5342, 0.7982, 0.3317], ["O", 0.8369, 0.5329, 0.1451], ["O", 0.9626, 0.7939, 0.2317], ["O", 0.1287, 0.9405, 0.3768], ["Sc", 0.2263, 0.5823, 0.4746], ["O", 0.9353, 0.003, 0.1654], ["O", 0.4798, 0.0484, 0.3723], ["O", 0.1378, 0.0192, 0.9883], ["O", 0.6801, 0.4923, 0.752], ["O", 0.1567, 0.6601, 0.6441], ["Sc", 0.6422, 0.3412, 0.3731], ["Sc", 0.5363, 0.4903, 0.6308], ["Sc", 0.355, 0.3165, 0.4962], ["Sc", 0.618, 0.2371, 0.0453], ["O", 0.3312, 0.8295, 0.7952], ["O", 0.2394, 0.0039, 0.6182], ["Sc", 0.5147, 0.8305, 0.7063], ["Si", 0.7066, 0.5991, 0.1757], ["O", 0.9709, 0.4715, 0.6182], ["Sc", 0.8353, 0.8956, 0.6549], ["O", 0.2691, 0.3762, 0.1919], ["Sc", 0.3506, 0.1783, 0.2344], ["O", 0.378, 0.5995, 0.343], ["O", 0.5482, 0.69, 0.826], ["O", 0.6301, 0.6315, 0.0521], ["Sc", 0.0017, 0.8059, 0.4307], ["Si", 0.3487, 0.0771, 0.6888], ["O", 0.1065, 0.6652, 0.3669], ["Sc", 0.3383, 0.9213, 0.9583], ["O", 0.7597, 0.2741, 0.1891], ["O", 0.3523, 0.5045, 0.5962], ["O", 0.716, 0.3887, 0.9581], ["O", 0.3376, 0.2273, 0.6684], ["O", 0.3185, 0.9751, 0.2246], ["O", 0.9106, 0.4602, 0.8619], ["Sc", 0.1665, 0.834, 0.7054], ["O", 0.2454, 0.2557, 0.9753], ["O", 0.4718, 0.0188, 0.6281], ["O", 0.8366, 0.8869, 0.446], ["Sc", 0.8289, 0.1193, 0.2755], ["Sc", 0.9944, 0.5953, 0.2389], ["Sc", 0.9125, 0.0241, 0.9705], ["O", 0.8767, 0.9957, 0.8034], ["O", 0.4348, 0.4462, 0.8028], ["O", 0.8678, 0.7251, 0.7152], ["Si", 0.1739, 0.693, 0.992], ["O", 0.817, 0.2797, 0.7497], ["O", 0.6454, 0.8556, 0.5717], ["Sc", 0.1845, 0.4344, 0.0366]]}, "run_times": ["r²SCAN and HSE06 on the channel's crystal in our DFT code (8 atoms): 44 s on 16 vCPUs (Intel Xeon).", "melt and quench of the insulator on the channel with PET-MAD, 10 runs (234 atoms): 721 to 1,499 s each on 16 vCPUs (AMD EPYC, Intel Xeon).", "r²SCAN relaxation of the stack in our DFT code, 10 runs (234 atoms): 256 to 533 s each on 16 vCPUs (AMD EPYC, Intel Xeon).", "melt, quench and vibrations of the glass with PET-MAD, on its energy's gradient, 6 runs (104 atoms): 3,682 to 3,884 s each on 4 vCPUs (AMD EPYC).", "r²SCAN relaxation of the glass in our DFT code, 6 runs (104 atoms): 75 to 709 s each on 16 vCPUs (AMD EPYC, Intel Xeon).", "levels of the glass in our DFT code, once with HSE06 and twice with dielectric-dependent PBE0, 6 runs (104 atoms): 273 to 577 s each on 16 vCPUs (AMD EPYC, Intel Xeon)."]}